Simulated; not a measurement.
{"formula": "BaAlF5", "space_group": "C2/c", "property": "band gap", "method": {"name": "HSE06, without phonons or spin–orbit coupling, but for the values that name the coupling", "program": "dft"}, "caution": "The crystal's structure or ground state is in some doubt; see the notes after the results.", "structure": {"cell": {"a": 7.36, "b": 7.279, "c": 7.328, "beta": 92.47}, "sites": [["Ba", "4e", 0, 0.4539, 0.25], ["Al", "4a", 0, 0, 0], ["F", "4e", 0, 0.0623, 0.25], ["F", "8f", -0.0474, 0.235, 0.9475], ["F", "8f", 0.2381, -0.0454, 0.4997]], "relaxed_in": "r²SCAN", "starting_structure": "a calculated one from the Alexandria database"}, "values": {"band_gap_eV": 9.13, "gap_type": "direct", "valence_top_at": "Γ", "conduction_bottom_at": "Γ", "least_direct_gap_eV": 9.13, "band_gap_with_spin_orbit_eV": 9.13}, "ground_state": {"method": "r²SCAN", "program": "dft", "energy_above_hull_meV_per_atom": 44, "band_gap_eV": 7.65, "magnetic_order": "none"}, "notes_on_the_results": {"notes": ["Spin–orbit coupling doesn't change the gap in r²SCAN on this structure, and so is taken not to change HSE06's.", "The remaining notes are on the crystal's structure and ground state.", "The crystal's relaxation moved far from the starting structure.", "The crystal lies 44 meV per atom above another structure of this formula, a measured one (COD 1000129) in space group P2_12_12_1."], "on_the_method": {"known_error": "In our tests on 19 halides to which it gave over 6 eV, HSE06 was 2 eV narrower than the measured gap on average."}}, "run_times": {"this_property": ["HSE06 single point with band energies (14 atoms, 30 k-points, bands at 4 k-points): 17 s on 16 vCPUs (Intel Xeon).", "r²SCAN+SOC single point with band energies (14 atoms, 48 k-points, with a search for the band edges over many further k-points): 9 s on 16 vCPUs (AMD EPYC).", "Together these used 6.9 vCPU-minutes.", "Of these, the runs added for a study of the band edges with spin–orbit coupling (methods run: r²SCAN+SOC) used 2.4 vCPU-minutes.", "A calculation may also rest on runs that weren't added for it."]}}